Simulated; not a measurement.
{"formula": "CrFeB2", "space_group": "Pmc2_1", "property": "magnetic ground state among collinear orders", "method": {"name": "r²SCAN", "program": "dft", "known_error": "On metals of V to Ni other than oxides and halides in our tests, it told rightly whether a magnet has a net moment or is an antiferromagnet in 82 of 96, made strong magnets' net moments 14% too large on average, and gave moments to 13 of 22 that have no magnetic order. Its competing phases and elements may have used any of our builds. Put on one zero, their energies agreed within 0.13 meV per atom in nine of ten, but about one magnetic run in fifty ended in another state."}, "notes": ["The moments are spins alone, and a site's is that within a sphere whose radius is about 0.4 of its atom's shortest bond.", "A label such as B1 counts that element's sites, in the structure's order.", "The polarisation is averaged over about 0.1 eV.", "Moments that are too large can reverse the polarisation's sign, as they do in iron.", "The crystal lies 13 meV per atom above another structure of this formula, one from Alexandria in space group Amm2.", "r²SCAN puts the magnetic metals Cr, Fe and Co too low in energy beside many of their compounds, so one that has been made can seem unstable, most of all where that element is among its competing phases.", "In our tests r²SCAN made most magnetic metals' net moments too large, a few by over half. A weak moment can be several times too large, and even a large one may not be real."], "caution": "Some of these results are doubtful; see the notes after them.", "values": {"magnetic_order": "ferromagnetic", "kind_of_order_is_decided_in_this_method": true, "net_moment_μB_per_formula_unit": 3.58, "magnetisation_T": 1.25, "site_moments_μB": {"Cr": 1.53, "Fe": 2.1, "B1": -0.06, "B2": -0.08}, "spin_polarisation_at_fermi_level_percent": 18, "list_of_orders": [{"order": "parallel spins", "energy_meV_per_magnetic_atom": 0}, {"order": "spins opposed in none of the Cr–Fe pairs at 2.63 Å, all at 2.66 Å, none at 2.68 Å and all of the Cr–Cr pairs at 2.93 Å (0.5 μB on Cr)", "energy_meV_per_magnetic_atom": 75}, {"order": "spins opposed in half of the Cr–Fe pairs at 2.63 Å, half at 2.66 Å, half at 2.68 Å and all of the Cr–Cr pairs at 2.93 Å", "energy_meV_per_magnetic_atom": 96}, {"order": "spins opposed in all of the Cr–Fe pairs at 2.63 Å, none at 2.66 Å, none at 2.68 Å and all of the Cr–Cr pairs at 2.93 Å (0.7 μB on Cr)", "energy_meV_per_magnetic_atom": 154}]}, "structure": {"cell": {"a": 2.952, "b": 4.126, "c": 5.481}, "sites": [["Cr", "2a", 0, 0.1251, 0], ["Fe", "2b", 0.5, 0.3714, 0.3499], ["B", "2a", 0, 0.3652, 0.6418], ["B", "2b", 0.5, 0.1382, 0.7091]], "relaxed_in": "r²SCAN", "starting_structure": "a calculated one from the Materials Project"}, "ground_state": {"method": "r²SCAN", "program": "dft", "energy_above_hull_meV_per_atom": 13}, "notes_on_the_results": {"notes": ["By their coarse meshes of k-points, the list's energies can be several meV off.", "This is the lowest state found from 24 collinear starts. The list's distances and energies, per Cr or Fe atom, are from rougher runs with fewer k-points, on the structure relaxed from parallel spins. With the two compared states relaxed and with the full k-points, the best other state lies 69 meV per Cr or Fe atom higher. The list leaves out further states, from +108 up."]}}